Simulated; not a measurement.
{"property": "formation energy and charge levels of a defect in a 2D semiconductor or insulator", "host": "monolayer HfS₂ (1T)", "formula": "HfS2", "defect": "Sn on a site of S", "symbol": "Sn_S", "series": ["Atoms on a site of S, in monolayer HfS₂, with what is put in changing", "Monolayers with Sn on the site of an anion, with the host changing"], "method": "Plane-wave PAW DFT in our DFT code, on a free-standing monolayer that repeats only in its plane, with no symmetry and no vibrations. r²SCAN+rVV10 made 85 rough relaxations in a cell of 36 sites at one k-point, from different sites, remade bonds, random moves and net spins, and from the lowest neutral shapes among 120 relaxations in the learned potential PET-MAD and in another. r²SCAN+rVV10 relaxed the lowest few at each charge in the main cell of 108 sites at Γ, and HSE06, which has no dispersion here, relaxed the lowest few of those, and each charge's shape at the next. r²SCAN+rVV10 also tried HSE06's lowest. rev-vdW-DF2 relaxed only r²SCAN+rVV10's lowest, or failing that HSE06's. Each of these three functionals has its own lattice, which is held. Forces were brought under 0.025 eV/Å. The charges from −2 to +2 were tried. The screened hybrid is a single point on HSE06's structure. It is r²SCAN with a share of exact exchange that follows the sheet's calculated screening, from 10% at short range to 100% at long range. Spin–orbit coupling is only in the values that name it, which are single points with any moment along the normal. Each listed charge's lowest state in the main cell was tested by our DFT code's search for lower electronic states. A charged cell is corrected to a lone defect by our own form of the dielectric-slab correction (after Komsa and others, Phys. Rev. X 4, 031044), with r²SCAN+rVV10's static polarisabilities and the far atoms' potentials.", "lab_check_and_known_error": "This kind missed its lab check for levels, sites and ionisation energies, and passed it for the type of doping. The levels were measured by tunnelling in Mo and W dichalcogenides on substrates, while these sheets are free, and are themselves uncertain by 0.1 to 0.35 eV. With spin–orbit shifts added, HSE06's one-electron levels missed 21 measured depths by 0.30 eV on average (14% of the gap, against a mark of 10%), mostly by being shallower, and ordered 87% of clearly different pairs rightly. Its charge transition levels missed 12 by 0.29 eV (15%), the screened hybrid's by 0.27 (14%), and both ordered only 55% rightly. HSE06 had the measured type of doping in 24 of 26 cases, and the site, shape or spin in 10 of 14, some of them measured on thicker crystals, and two hosts' ionisation energies missed by 3% on average. Before doubtful measurements were set aside those were 25 of 29, 10 of 15 and, for three hosts, 6%. No formation energy was checked against a measurement. In r²SCAN+rVV10, and mostly in Mo and W dichalcogenides, a cell about twice as large moved formation energies and levels by 0.02 eV on average (under 1% of the mean energy or gap), though a shallow carrier's can move by 0.2. In that functional VASP repeated 49 formation energies to 0.02 eV on average (0.7% of their mean size), and 99 levels to under 0.01 eV (0.3% of the gap). In 59 cases from across this kind, a search with three times the starts found an HSE06 state that was over 0.1 eV lower (4% of a typical gap) at 10 of 195 charges, by up to 0.85 eV, though at none in a Mo or W dichalcogenide.", "definitions": "A defect counts as named while its guests stay near their sites and no other atom leaves its own by most of a bond. Other defects of the same atoms, such as swaps, weren't searched in full. Charge transition levels are thermodynamic, between the lowest shapes and spins found at each charge, and include the weakly screened energy of charging a sheet in vacuum. Of the band gaps, only the screened hybrid's and G₀W₀'s have that energy too, so a level just beyond another method's edge (a negative depth) can be inside a free sheet's gap. The screened hybrid's depths can be a few tenths of an eV too large, as its gap is mostly wider than G₀W₀'s and lacks spin–orbit coupling. A substrate or a dielectric would narrow the gap, and make donors and acceptors shallower. A carrier spreads over the cell if its mean weight on the outer half of the atoms is over 60% of that on all. A charge that is only such a carrier isn't counted, and a method that doesn't hold a charge has no value for its levels. A defect that is positive at mid-gap acts as a donor, and one that is negative as an acceptor, while a neutral one may still be a deep trap. There two charges are given where a level lies within 0.1 eV, and a neutral defect's spread carrier counts as given up. The screening length is 2π times the in-plane polarisability. One-electron levels are Kohn–Sham eigenvalues above that method's valence band, aligned by the far atoms with no charge correction. They're among the ten bands on either side of the last filled one, less those that spread over the cell. Without spin or spin–orbit coupling each holds two electrons. HSE06's solid reservoirs have r²SCAN+rVV10's cells, which are scaled to its own minimum unless they hold layers, chains or molecules. In a limit that is rich in one of the host's elements, the monolayer sets the other's, and no further compound is considered. A method in which the monolayer is unstable against its elements has no such limits. Heights count from the bent sheet, and nearest atoms are in Å from the defect's middle, with z along the normal. Moments are Hirshfeld's. A small v is a vacancy.", "notes": ["Sn_S(0) is counted, in r²SCAN+rVV10 and the runs that start from it, with a net spin of 0 μB and another shape. There: One Sn lies 0.95 Å outwards and 1.17 Å sideways from a site of S, with 2 S at 2.70 Å and 2 Hf at 3.29 Å. From it, that site's other neighbours are 1 Hf at 4.28 Å. The sheet bends by 0.3 Å across the cell.", "The charge +3 wasn't tried, and may be stable too.", "In the screened hybrid the charge +1 is stable over less than 0.15 eV, which is within the method's error.", "In the screened hybrid the charge -2 is stable over less than 0.15 eV, which is within the method's error."], "host_values": {"lattice_constants_Å": {"HSE06": [3.649], "r²SCAN+rVV10": [3.633], "rev-vdW-DF2": [3.629]}, "bonds_in_HSE06_Å": {"Hf–S": [2.55]}, "band_gap_eV": {"HSE06": 2.18, "screened hybrid": 3.05, "r²SCAN+rVV10": 1.63, "rev-vdW-DF2": 1.22, "r²SCAN+rVV10 with spin–orbit coupling": 1.56, "G₀W₀ from r²SCAN, on HSE06's structure": 3.04}, "valence_band_from_the_vacuum_eV": {"HSE06": -7.06, "screened hybrid": -7.5, "r²SCAN+rVV10": -6.71, "rev-vdW-DF2": -6.52, "r²SCAN+rVV10 with spin–orbit coupling": -6.64}, "static_screening_length_in_r²SCAN+rVV10_Å": 101.8, "carriers_trapped_by_the_perfect_sheet": {"about": "In the same cells and methods, the sheet with no defect was searched for a pair of holes or of electrons that traps itself, from joined atoms and broken bonds, and in HSE06 for a single carrier, from a few distortions. A positive depth means that they are lower trapped than in the band, and a negative one that the state is metastable. No barrier to trapping was calculated, and none of this was checked against a measurement.", "states": [{"carriers": "two holes", "structure_in_HSE06": "Of the host's atoms, these have drawn together: S–S from 3.65 to 2.09 Å. Of the host's atoms, these have drawn apart: Hf–S from 2.55 to 3.66 Å (×2). The sheet bends by 0.2 Å across the cell.", "transition": "(+2/0)", "above_the_valence_band_eV": {"HSE06": -0.27, "screened hybrid": 0.06, "r²SCAN+rVV10": -0.7}}]}, "formation_energy_eV_per_formula_unit": {"HSE06": -5.32, "r²SCAN+rVV10": -5.21, "rev-vdW-DF2": -4.72}}, "formation_energy_when_neutral_eV": {"caution": "Some of these results are doubtful; see the notes after them.", "from α-Sn and α-S": {"HSE06": 4.57, "r²SCAN+rVV10": 4.45, "rev-vdW-DF2": 3.62}, "on the two limits": "They are lower bounds, since a guest's own compounds with the host's elements may form first, which can raise them by several eV.", "Hf-rich, with Sn from α-Sn": {"HSE06": 1.92, "r²SCAN+rVV10": 1.84, "rev-vdW-DF2": 1.27}, "S-rich, with Sn from α-Sn": {"HSE06": 4.57, "r²SCAN+rVV10": 4.45, "rev-vdW-DF2": 3.62}, "notes_on_the_results": {"caution": ["The defect overlaps its images, so this value depends on the cell's size. In r²SCAN+rVV10 it moves by +0.21 eV from Γ to the zone's boundary. In r²SCAN+rVV10 and rev-vdW-DF2 a carrier spreads over the cell, unlike in HSE06. At the charge 0, r²SCAN+rVV10 has another shape or spin than HSE06, and rev-vdW-DF2 starts from that."]}}, "charge_with_the_Fermi_level_at_mid_gap": {"HSE06": "+2", "screened hybrid": "+2", "r²SCAN+rVV10": "+2", "rev-vdW-DF2": "+2 or +1"}, "charges_stable_within_the_gap": {"HSE06": [2, 1, 0], "screened hybrid": [2, 1, 0, -1, -2]}, "charge_transition_levels": [{"transition": "(+2/+1)", "caution": "Some of these results are doubtful; see the notes after them.", "from_the_vacuum_eV": {"HSE06": -5.5, "screened hybrid": -5.49, "r²SCAN+rVV10": -5.67, "rev-vdW-DF2": -5.87, "r²SCAN+rVV10 with spin–orbit coupling": -5.66}, "above_the_valence_band_eV": {"HSE06": 1.55, "screened hybrid": 2.01, "r²SCAN+rVV10": 1.04, "rev-vdW-DF2": 0.65, "r²SCAN+rVV10 with spin–orbit coupling": 0.98}, "below_the_conduction_band_eV": {"HSE06": 0.63, "screened hybrid": 1.05, "r²SCAN+rVV10": 0.58, "rev-vdW-DF2": 0.57, "r²SCAN+rVV10 with spin–orbit coupling": 0.58}, "notes_on_the_results": {"caution": ["A carrier spreads over the cell, so this is a shallow, band-like level whose depth is mostly set by the cell's size, above all in the screened hybrid. In r²SCAN+rVV10 it moves by +0.03 eV from Γ to the zone's boundary."]}}, {"transition": "(+1/0)", "caution": "Some of these results are doubtful; see the notes after them.", "from_the_vacuum_eV": {"HSE06": -5.22, "screened hybrid": -5.43, "r²SCAN+rVV10": -5.29, "rev-vdW-DF2": -5.5, "r²SCAN+rVV10 with spin–orbit coupling": -5.29}, "above_the_valence_band_eV": {"HSE06": 1.84, "screened hybrid": 2.06, "r²SCAN+rVV10": 1.42, "rev-vdW-DF2": 1.02, "r²SCAN+rVV10 with spin–orbit coupling": 1.36}, "below_the_conduction_band_eV": {"HSE06": 0.34, "screened hybrid": 0.99, "r²SCAN+rVV10": 0.21, "rev-vdW-DF2": 0.2, "r²SCAN+rVV10 with spin–orbit coupling": 0.21}, "notes_on_the_results": {"caution": ["A carrier spreads over the cell at one of the two charges, so this value depends on the cell's size. In r²SCAN+rVV10 it moves by +0.07 eV from Γ to the zone's boundary. At the charge 0, r²SCAN+rVV10 has another shape or spin than HSE06, and rev-vdW-DF2 starts from that."]}}, {"transition": "(0/-1)", "caution": "Some of these results are doubtful; see the notes after them.", "from_the_vacuum_eV": {"HSE06": -4.79, "screened hybrid": -4.84, "r²SCAN+rVV10": -4.75, "r²SCAN+rVV10 with spin–orbit coupling": -4.8}, "above_the_valence_band_eV": {"HSE06": 2.27, "screened hybrid": 2.66, "r²SCAN+rVV10": 1.96, "r²SCAN+rVV10 with spin–orbit coupling": 1.84}, "below_the_conduction_band_eV": {"HSE06": -0.09, "screened hybrid": 0.4, "r²SCAN+rVV10": -0.33, "r²SCAN+rVV10 with spin–orbit coupling": -0.28}, "notes_on_the_results": {"caution": ["The defect overlaps its images, so this value depends on the cell's size. In r²SCAN+rVV10 it moves by -0.30 eV from Γ to the zone's boundary. In r²SCAN+rVV10 and r²SCAN+rVV10 with spin–orbit coupling a carrier spreads over the cell, unlike in HSE06. At the charge 0, r²SCAN+rVV10 has another shape or spin than HSE06, and rev-vdW-DF2 starts from that. At the charge -1 the carrier is lower when spread over the cell in r²SCAN+rVV10, where a higher state that holds it is counted."]}}, {"transition": "(-1/-2)", "caution": "Some of these results are doubtful; see the notes after them.", "from_the_vacuum_eV": {"HSE06": -4.45, "screened hybrid": -4.48, "r²SCAN+rVV10": -4.48, "r²SCAN+rVV10 with spin–orbit coupling": -4.49}, "above_the_valence_band_eV": {"HSE06": 2.61, "screened hybrid": 3.02, "r²SCAN+rVV10": 2.23, "r²SCAN+rVV10 with spin–orbit coupling": 2.15}, "below_the_conduction_band_eV": {"HSE06": -0.43, "screened hybrid": 0.04, "r²SCAN+rVV10": -0.6, "r²SCAN+rVV10 with spin–orbit coupling": -0.59}, "notes_on_the_results": {"caution": ["At the charge -1 the carrier is lower when spread over the cell in r²SCAN+rVV10, where a higher state that holds it is counted. At the charge -2 the carrier is lower when spread over the cell in r²SCAN+rVV10, where a higher state that holds it is counted."]}}], "agreement_of_the_methods": "HSE06, r²SCAN+rVV10 and rev-vdW-DF2 agree on the sign of the formation energy from the elements, and span 0.95 eV, or 21% of the largest. HSE06, screened hybrid, r²SCAN+rVV10 and rev-vdW-DF2 agree on its charge at mid-gap, though a level lies close to there. From the vacuum, the 4 functionals' (+2/+1) levels span 0.38 eV, or 17% of HSE06's gap. From the vacuum, the 4 functionals' (+1/0) levels span 0.28 eV, or 13% of HSE06's gap. From the vacuum, the 3 functionals' (0/-1) levels span 0.09 eV, or 4% of HSE06's gap. From the vacuum, the 3 functionals' (-1/-2) levels span 0.03 eV, or 1% of HSE06's gap.", "states": [{"charge": 2, "method": "HSE06", "net_spin_μB": 0, "structure": "One Sn lies 1.04 Å outwards and 1.23 Å sideways from a site of S, with 2 S at 2.70 Å and 2 Hf at 3.37 Å. From it, that site's other neighbours are 1 Hf at 4.39 Å. The sheet bends by 0.4 Å across the cell.", "Bader_charges_e": ["Sn +0.48"], "one_electron_levels_in_the_gap_eV": {"HSE06": ["0.79: filled, 42% on Sn, 33% on Hf, 25% on S"], "r²SCAN+rVV10 with spin–orbit coupling": ["0.55 (×2): filled"]}, "charge_correction_eV": 1.99, "nearest_atoms": ["Sn -0.53 -0.31 2.15", "S -1.22 -2.69 1.11", "S -2.95 0.29 1.11", "Hf 2.54 1.47 -0.43", "Hf 0.53 -1.90 -0.62", "Hf -1.38 1.41 -0.62", "S 2.20 -2.70 1.12", "S -1.25 3.26 1.12", "S 4.05 0.33 1.21", "S 2.31 3.34 1.21", "S 2.39 -0.69 -1.73", "S 0.59 2.42 -1.73"]}, {"charge": 1, "method": "HSE06", "net_spin_μB": 1, "structure": "One Sn lies 1.02 Å outwards and 1.22 Å sideways from a site of S, with 2 S at 2.70 Å and 2 Hf at 3.33 Å. From it, that site's other neighbours are 1 Hf at 4.37 Å. The sheet bends by 0.3 Å across the cell.", "Bader_charges_e": ["Sn +0.43"], "electrons_spread_over_the_cell": 1, "one_electron_levels_in_the_gap_eV": {"HSE06": ["0.73: up, filled, 43% on Sn, 33% on Hf, 25% on S", "0.75: down, filled, 43% on Sn, 32% on Hf, 25% on S"], "r²SCAN+rVV10 with spin–orbit coupling": ["0.50 (×2): filled"]}, "charge_correction_eV": 0.55, "nearest_atoms": ["Sn 0.53 -0.31 2.15", "S 2.96 0.28 1.15", "S 1.24 -2.71 1.15", "Hf -2.54 1.46 -0.40", "Hf -0.52 -1.90 -0.58", "Hf 1.39 1.40 -0.58", "S 1.25 3.26 1.15", "S -2.20 -2.71 1.15", "S -2.31 3.34 1.23", "S -4.05 0.33 1.23", "S -0.58 2.41 -1.71", "S -2.38 -0.70 -1.71", "S 1.35 -0.78 -1.85", "Hf 3.17 -1.83 -0.35"]}, {"charge": 0, "method": "HSE06", "net_spin_μB": 2, "structure": "One Sn lies 0.81 Å outwards from a site of S, with 3 Hf at 3.14 Å.", "largest_moments_μB": ["Sn 0.85", "Hf 0.20", "Hf 0.19", "Hf 0.19"], "Bader_charges_e": ["Sn -0.32"], "one_electron_levels_in_the_gap_eV": {"HSE06": ["0.79: up, filled, 54% on Sn, 26% on Hf, 20% on S", "1.32 (×2): up, filled, 36% on Sn, 33% on Hf, 32% on S", "1.17: down, filled, 46% on Sn, 31% on Hf, 23% on S"], "r²SCAN+rVV10 with spin–orbit coupling": ["0.45 (×2): filled"]}, "nearest_atoms": ["Sn 0.00 0.00 2.15", "Hf 0.00 -2.11 -0.17", "Hf 1.83 1.06 -0.18", "Hf -1.83 1.06 -0.18", "S -1.80 3.11 1.36", "S 1.80 3.11 1.36", "S -3.60 0.00 1.36", "S 3.60 0.00 1.36", "S 1.80 -3.12 1.36", "S -1.80 -3.12 1.36", "S 1.85 -1.07 -1.54", "S -1.85 -1.07 -1.54", "S 0.00 2.13 -1.55"], "next_states_found": [{"higher_by_eV": {"HSE06": 0.08}, "net_spin_μB": 2, "structure": "One Sn lies 1.00 Å outwards and 1.21 Å sideways from a site of S, with 2 S at 2.69 Å and 2 Hf at 3.31 Å. From it, that site's other neighbours are 1 Hf at 4.35 Å. The sheet bends by 0.3 Å across the cell."}, {"higher_by_eV": {"HSE06": 0.09}, "net_spin_μB": 0, "structure": "One Sn lies 0.98 Å outwards and 1.20 Å sideways from a site of S, with 2 S at 2.70 Å and 2 Hf at 3.29 Å. From it, that site's other neighbours are 1 Hf at 4.33 Å. The sheet bends by 0.3 Å across the cell."}]}, {"charge": -1, "method": "HSE06", "net_spin_μB": 1, "structure": "One Sn lies 0.72 Å outwards and 0.06 Å sideways from a site of S, with 3 Hf at 2.87 and 3.00 (×2) Å.", "largest_moments_μB": ["Sn 0.50", "Hf 0.18"], "Bader_charges_e": ["Sn -0.61"], "one_electron_levels_in_the_gap_eV": {"HSE06": ["1.00: up, filled, 49% on Sn, 29% on Hf, 22% on S", "1.22: up, filled, 38% on Sn, 33% on Hf, 28% on S", "1.45: up, filled, 38% on Hf, 34% on Sn, 27% on S", "1.19: down, filled, 43% on Sn, 33% on Hf, 24% on S", "1.61: down, filled, 41% on Hf, 32% on Sn, 27% on S"], "r²SCAN+rVV10 with spin–orbit coupling": ["0.76: filled", "0.86: filled", "0.97: filled", "1.22: filled", "1.33: filled"]}, "charge_correction_eV": 0.47, "nearest_atoms": ["Sn 0.00 0.00 2.19", "Hf 0.00 -2.04 0.16", "Hf -1.83 0.96 0.01", "Hf 1.82 0.96 0.00", "S -1.83 -1.14 -1.37", "S 1.83 -1.14 -1.38", "S -0.01 2.04 -1.41", "S 1.82 3.09 1.45", "S -1.83 3.09 1.45", "S -1.87 -3.22 1.52", "S 1.87 -3.22 1.52", "S 3.71 -0.06 1.46", "S -3.72 -0.06 1.46"]}, {"charge": -2, "method": "HSE06", "net_spin_μB": 0, "structure": "One Sn lies 0.64 Å outwards from a site of S, with 3 Hf at 2.82 Å. The sheet bends by 0.2 Å across the cell.", "Bader_charges_e": ["Sn -0.92"], "one_electron_levels_in_the_gap_eV": {"HSE06": ["1.25: filled, 40% on Sn, 36% on Hf, 24% on S", "1.58 (×2): filled, 40% on Hf, 36% on Sn, 24% on S"], "r²SCAN+rVV10 with spin–orbit coupling": ["0.95 (×2): filled", "1.26 (×2): filled", "1.34 (×2): filled"]}, "charge_correction_eV": 1.91, "nearest_atoms": ["Sn 0.00 0.00 2.23", "Hf -1.76 1.02 0.27", "Hf 0.00 -2.02 0.27", "Hf 1.76 1.02 0.27", "S 0.00 2.11 -1.24", "S -1.82 -1.04 -1.24", "S 1.82 -1.04 -1.24", "S -1.86 3.27 1.58", "S 3.75 -0.01 1.59", "S 1.86 3.27 1.58", "S -3.75 -0.01 1.59", "S 1.89 -3.24 1.58", "S -1.89 -3.24 1.58"]}], "lowest_neutral_shapes_of_the_search": [{"method": "r²SCAN+rVV10, roughly, in the small cell", "above_the_lowest_eV": 0.0, "net_spin_μB": 2, "structure": "One Sn lies 0.79 Å outwards from a site of S, with 3 Hf at 3.14 Å."}, {"method": "r²SCAN+rVV10, roughly, in the small cell", "above_the_lowest_eV": 0.19, "net_spin_μB": 0, "structure": "One Sn lies 0.79 Å outwards and 0.72 Å sideways from a site of S, with 1 S at 2.83 Å and 3 Hf at 3.11, 3.13 and 3.69 Å."}, {"method": "r²SCAN+rVV10, roughly, in the small cell", "above_the_lowest_eV": 0.24, "net_spin_μB": 0, "structure": "One Sn lies 0.77 Å outwards and 0.31 Å sideways from a site of S, with 3 Hf at 3.07 and 3.30 (×2) Å."}, {"method": "r²SCAN+rVV10, roughly, in the small cell", "above_the_lowest_eV": 0.27, "net_spin_μB": 0, "structure": "One Sn lies 0.92 Å outwards and 1.12 Å sideways from a site of S, with 2 S at 2.77 Å and 2 Hf at 3.21 Å. From it, that site's other neighbours are 1 Hf at 4.21 Å."}], "run_times": ["r²SCAN+rVV10 single point in our DFT code (36 atoms): 14 s on 4 vCPUs (AMD EPYC).", "r²SCAN+rVV10 rough relaxations of the search, up to eight in turn, in our DFT code, 20 runs (36 atoms): 60 to 2,083 s each on 4 vCPUs (AMD EPYC, Intel Xeon).", "relaxations with a learned potential, and not DFT (36 atoms): 6 s on one shared H100.", "relaxations with the learned potential PET-MAD, and not DFT (36 atoms): 79 s on 16 vCPUs (AMD EPYC).", "r²SCAN+rVV10 single point in our DFT code, 7 runs (108 atoms): 43 to 343 s each on 16 vCPUs (AMD EPYC, Intel Xeon).", "r²SCAN+rVV10 relaxation in our DFT code, 12 runs (108 atoms): 82 to 804 s each on 16 vCPUs (AMD EPYC, Intel Xeon).", "HSE06 single point in our DFT code (108 atoms): 17 s on one H200.", "HSE06 relaxation in our DFT code, 14 runs (108 atoms): 12 to 58 s each on one H100.", "HSE06 search for a lower electronic state in our DFT code, 7 runs (108 atoms): 36 to 113 s each on one H100.", "r²SCAN+rVV10 search for a lower electronic state in our DFT code, 6 runs (108 atoms): 224 to 903 s each on 16 vCPUs (AMD EPYC, Intel Xeon).", "screened hybrid single point in our DFT code (108 atoms): 38 s on one H200.", "screened hybrid single point with a search for a lower electronic state in our DFT code, 5 runs (108 atoms): 47 to 143 s each on one H100.", "rev-vdW-DF2 single point in our DFT code (108 atoms): 30 s on 16 vCPUs (AMD EPYC).", "rev-vdW-DF2 relaxation with a search for a lower electronic state in our DFT code, 5 runs (108 atoms): 92 to 517 s each on 16 vCPUs (AMD EPYC, Intel Xeon).", "r²SCAN+rVV10 spin–orbit single point in our DFT code (108 atoms): 22 s on one H100.", "r²SCAN+rVV10 spin–orbit single point with a search for a lower electronic state in our DFT code, 5 runs (108 atoms): 21 to 54 s each on one H100."]}